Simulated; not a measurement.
{"formula": "Zr6Bi2P", "space_group": "P-62m", "property": "electric field gradients and quadrupole couplings", "method": {"name": "r²SCAN", "program": "dft", "known_error": "In our tests on 74 crystals, 83 quadrupole couplings of various elements lay typically 10% from the measured ones, and within 25% four times in five, though small ones can be far off."}, "notes": ["The gradients are for atoms at rest. Vzz is the tensor's principal value of largest size. A coupling is the size of eQVzz/h, for the isotope's tabulated quadrupole moment Q (Stone, IAEA, INDC(NDS)-0833, 2021, and for Bi arXiv:2503.19488). A site's number counts its element's sites in the structure's order. The gradients are calculated with harder PAW data than usual, which can change the gradients at elements other than Bi by about a tenth.", "Spin–orbit coupling is left out, which can move the gradients at and beside Bi. In our tests it moved some heavy elements' by next to nothing, and Bi's in Bi₂Se₃ by over half."], "caution": "Some of these results are doubtful; see the notes after them.", "values": {"sites": {"Zr1": {"Vzz_1e21_V_per_m2": 2.72, "asymmetry": 0.48, "isotope": "91Zr", "quadrupole_coupling_size_MHz": 11.6, "highest_NQR_line_MHz": 3.33}, "Zr2": {"Vzz_1e21_V_per_m2": 4.67, "asymmetry": 0.52, "isotope": "91Zr", "quadrupole_coupling_size_MHz": 19.9, "highest_NQR_line_MHz": 5.69}, "Bi": {"Vzz_1e21_V_per_m2": 3.46, "asymmetry": 0.0, "Vzz_axis": "along c", "isotope": "209Bi", "quadrupole_coupling_size_MHz": 35.3, "highest_NQR_line_MHz": 5.89}, "P": {"Vzz_1e21_V_per_m2": -2.02, "asymmetry": 0.0}}}, "structure": {"cell": {"a": 7.711, "c": 3.864}, "sites": [["Zr", "3f", 0.2376, 0, 0], ["Zr", "3g", 0.625, 0, 0.5], ["Bi", "2c", "1/3", "2/3", 0], ["P", "1b", 0, 0, 0.5]], "relaxed_in": "r²SCAN", "starting_structure": "a calculated one from the Open Quantum Materials Database"}, "ground_state": {"method": "r²SCAN", "program": "dft", "energy_above_hull_meV_per_atom": 0, "magnetic_order": "none"}, "notes_on_the_results": {"notes": ["By Löwdin's projections, Bi's p orbital along the axis of Vzz holds 1.23 electrons, and the two across it 1.25 each on average. These counts move charge from anions to cations, so they compare only between sites with like neighbours, and to about 0.03 electron. In our tests an imbalance of under 0.2 electron followed the gradient poorly.", "At Zr1, Zr2 and P, a coarser mesh of k-points may change the gradient by up to a quarter, or by 0.04 × 10²¹ V/m² where it is small."]}, "run_times": {"this_property": ["r²SCAN single point with electric field gradients (9 atoms, 2,541 k-points, 800 eV cutoff): 39 s on 16 vCPUs (AMD EPYC).", "r²SCAN single point with electric field gradients (9 atoms, 1,377 k-points, 800 eV cutoff): 99 s on 4 vCPUs (AMD EPYC).", "r²SCAN single point (9 atoms, 637 k-points): 38 s on 4 vCPUs (AMD EPYC).", "Together these used 20 vCPU-minutes."]}}